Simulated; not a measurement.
{"formula": "HfOsBe4", "space_group": "F-43m", "property": "spin–orbit splittings at the band edges", "method": {"name": "r²SCAN with spin–orbit coupling", "program": "dft", "known_error": "In our tests on 11 semiconductors with no atom heavier than tellurium, r²SCAN's split-off energies were typically 5% under the measured ones (in Carrier and Wei, arXiv:cond-mat/0403409), while its gaps are usually too narrow, and its spin splittings have had only one test against measurement (Sakano et al., arXiv:1205.3005)."}, "notes": ["The bands, and so the gap, were made self-consistent with spin–orbit coupling, with no atom moved.", "Coordinates of k are in the reciprocal axes of the conventional cell.", "The remaining notes are on the crystal's structure and ground state.", "The ground state's two gaps alone don't show whether spin–orbit coupling has inverted the bands.", "In an intermetallic compound, boride, carbide or silicide of a transition metal, the gap in r²SCAN can be too wide as well as too narrow."], "caution": "Some of these results are doubtful; see the notes after them.", "structure": {"cell": {"a": 6.389}, "sites": [["Hf", "4a", 0, 0, 0], ["Os", "4c", 0.25, 0.25, 0.25], ["Be", "16e", 0.6237, 0.6237, 0.6237]], "relaxed_in": "r²SCAN", "starting_structure": "a calculated one from the Open Quantum Materials Database"}, "values": {"r²SCAN_gap_without_the_coupling_eV": 0.28, "r²SCAN_gap_with_the_coupling_eV": 0.21, "valence_top_at": "near k = (1, 0.11, 0)", "conduction_bottom_at": "W", "valence_spin_splitting_meV": 36, "valence_spin_splitting_coefficient_α_eV_Å": 0.18, "conduction_spin_splitting_meV": 66}, "ground_state": {"method": "r²SCAN", "program": "dft", "energy_above_hull_meV_per_atom": 0, "magnetic_order": "none"}, "notes_on_the_results": {"notes": ["In so narrow a gap the coupling may have inverted the bands, which this calculation doesn't check.", "r²SCAN's gap with the coupling, 0.21 eV, is well under HSE06's with spin–orbit coupling, 0.38, which can make the spin splittings many times too large.", "Without the coupling, neither edge is a threefold level that lies clear of the other bands, so no split-off energy is given.", "Spins at the valence edge: the band's two branches lie 36 meV apart. The edge lies 0.109 Å⁻¹ from X, where time reversal makes them meet, and 7.8 meV higher than the band there. Near X they part by 2αk, with a linear coefficient α of 0.18 eV Å across [1 0 0] and next to nothing along it. The spins turn the opposite way to k as k goes round the point, in Dresselhaus's pattern. Their component along any one axis makes up at most 50% of their squared length, with each direction of k weighted by its splitting squared. The points that are equivalent to it, or nearly, have other axes, and over them all the share is 33%. Rashba's pattern makes up 0% of the spins' squared length, with the same weights.", "Spins at the conduction edge: the band's two branches lie 66 meV apart. The edge is a valley away from the k-points at which time reversal makes them meet, so it has no linear coefficient. Of such points the band comes nearest to the edge at X, 187 meV higher, near which its branches part by 2αk, with α of 0.25 eV Å across [1 0 0] and next to nothing along it."]}, "run_times": {"this_property": ["r²SCAN+SOC single point with band energies (6 atoms, 6×6×6 k-mesh, with a search for the band edges over many further k-points): 7 s on 16 vCPUs (Intel Xeon)."]}}